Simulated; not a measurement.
{"material": "ZrO2 with Ce on 6.25% of the cation sites, as a (001) film at +3% biaxial strain", "wanted": "its permittivity, stiffness and piezoelectric constants", "series": ["Fluorite oxides with 2 Ce on cation sites, in a cell of 32 formula units, as a (001) film at +3% strain: the host changes", "ZrO2 with 2 X on cation sites, in a cell of 32 formula units, as a (001) film at +3% strain: the element X changes", "ZrO2 with 2 Ce on cation sites, in a cell of 32 formula units, as a (001) film: the strain changes"], "method": "Plane-wave PAW DFT in our DFT code, at 0 K, in a neutral periodic cell of 32 formula units, Zr30Ce2O64, with a smooth cutoff centred at 570 eV (510 in HSE06). Structures were searched with the learned potential PET-MAD, and relaxed on the forces of r²SCAN+rVV10. The cations are in one fixed quasi-random arrangement. The search for the tetragonal phase leans against forms in which Hf and Zr lose their eighth bond, so such a form can lie lower. The film is a bulk cell with no surfaces, whose plane is held at this strain from the same composition's stress-free polar phase (positive is tensile). It can stretch and shear out of that plane. The other phases are clamped to that plane, each in the lowest of the orientations that fit it best. One that wasn't found may last in an orientation that fits less well. Values in r²SCAN, PBEsol and LDA are each relaxed again in that functional, on its own lattice. Gaps are between the last filled and the first empty level on four k-points that include Γ, after a search for lower electronic states, and HSE06's are on the r²SCAN+rVV10 structures. Optical permittivities and Born charges are by perturbation theory, on k-points that our DFT code refines. The ions' harmonic response, the stiffness and the Berry phases are by finite differences on the k-point (¼, ¼, ¼).", "definitions": "Permittivities are relative and at fixed strain, stiffnesses are at fixed field, and piezoelectric constants are the proper ones. All are those of one domain, with no part from moving walls, hopping defects or a change of phase. Axes 1, 2 and 3 are x, y and z, which lie along or near each cell's a, b and c. In the polar phase a is the long axis, and c points along the polarisation as counted from the fluorite structure. The tetragonal phase has a cell like the fluorite's, and its fourfold axis is that of its largest shift, which is usually a. d33f is along the normal of the film, with the plane across it clamped. A mean is a third of the trace. Stiffnesses are the slopes of the stress in the strained state, and C13 is that of σ3. The effective polar frequency is that at which one vibration with all the Born charges' strength would give the ions' part of the permittivity. The shifts are means along axis 3, for a field or a strain along it, and linearity is tested only there. Coordinations are Hoppe's effective ones.", "known_errors": ["Mean errors of r²SCAN+rVV10 against measurements at room temperature, with marks that were set beforehand: monoclinic and polar fluorites' static permittivity, 17% on 4 values (mark 25%); bulk yttria-stabilised zirconia's static permittivity, 21% on 4 values (mark 20%) and 44% on 1 change with doping, which misses; doped tetragonal and cubic films' static permittivity, 41% on 6 values (mark 25%), which misses; yttria-stabilised zirconia's optical permittivity, 9% on 1 value (mark 10%).", "For HfO2 and its alloys alone, the sizes were off by these amounts: static permittivity −31 to +145% (8 values).", "For ZrO2 and its alloys alone, the sizes were off by these amounts: static permittivity −11 to +27% (6 values); optical permittivity +9% (1 value).", "Laboratories differ by up to about half on these permittivities. Stiffnesses, piezoelectric constants, strained films and uncompensated vacancies weren't checked against measurements.", "Against denser k-meshes, in one or two doped cells, the semilocal permittivities, stiffnesses and e33 moved by 0.2% at most, and the shears' e by under 2%, but the one k-point splits tetragonal HfO2's two equal principal values by up to 6%.", "In 16 polar cells VASP, along our DFT code's patterns of shifts, differed on average by 2.9% in the ions' part of ε33, 3.7% in e33 and 0.6% in C33.", "In 3 doped hafnias, the standard deviation between two or three quasi-random arrangements was 0 to 2% in the monoclinic phase's mean static permittivity, 1 to 5% in the polar one's, 18 to 39% in the tetragonal one's and 7 to 43% in e33.", "In 5 doped zirconias, the standard deviation between two or three quasi-random arrangements was 0 to 1% in the monoclinic phase's mean static permittivity, 1 to 10% in the polar one's, 2 to 7% in the tetragonal one's and 3 to 32% in e33."], "doubts": ["Some of these results are doubtful; see the notes after them."], "phases": {"polar orthorhombic (Pca2₁)": {"mean_static_permittivity": {"r²SCAN+rVV10": 30.6, "r²SCAN": 32.2, "PBEsol": 32.4, "LDA": 29.5}, "static_permittivity_normal_to_the_film": {"r²SCAN+rVV10": 32.1, "r²SCAN": 34.1, "PBEsol": 33.2, "LDA": 30.2}, "static_permittivity_11_22_33": {"r²SCAN+rVV10": [23.3, 36.3, 32.1], "r²SCAN": [23.2, 39.4, 34.1], "PBEsol": [25.1, 38.9, 33.2], "LDA": [24.3, 34.1, 30.2]}, "mean_optical_permittivity": {"r²SCAN+rVV10": 5.17, "r²SCAN": 5.13, "PBEsol": 5.67, "LDA": 5.67}, "e33_C_per_m2": {"r²SCAN+rVV10": -2.66, "r²SCAN": -2.66, "PBEsol": -2.58, "LDA": -2.7}, "e31_C_per_m2": {"r²SCAN+rVV10": -3.85, "r²SCAN": -4.51, "PBEsol": -3.73, "LDA": -2.91}, "e32_C_per_m2": {"r²SCAN+rVV10": -2.52, "r²SCAN": -2.67, "PBEsol": -2.46, "LDA": -2.21}, "e15_C_per_m2": {"r²SCAN+rVV10": -0.69, "r²SCAN": -0.79, "PBEsol": -0.7, "LDA": -0.55}, "e24_C_per_m2": {"r²SCAN+rVV10": 0.42, "r²SCAN": 0.31, "PBEsol": 0.45, "LDA": 0.52}, "d33f_pm_per_V": {"r²SCAN+rVV10": -8.4, "r²SCAN": -8.45, "PBEsol": -8.41, "LDA": -8.64}, "C11_C22_C33_GPa": {"r²SCAN+rVV10": [152, 330, 320], "r²SCAN": [90, 321, 318], "PBEsol": [154, 319, 309], "LDA": [233, 344, 315]}, "C23_C13_C12_GPa": {"r²SCAN+rVV10": [99, 44, 27], "r²SCAN": [95, 22, 2], "PBEsol": [99, 49, 31], "LDA": [107, 75, 66]}, "C44_C55_C66_GPa": {"r²SCAN+rVV10": [76, 47, 78], "r²SCAN": [73, 27, 67], "PBEsol": [71, 43, 75], "LDA": [78, 64, 91]}, "gap_eV": {"r²SCAN+rVV10": 2.24, "r²SCAN": 2.22, "PBEsol": 1.98, "LDA": 2.01, "HSE06": 3.8}, "lattice_constants_A": {"r²SCAN+rVV10": [5.447, 5.24, 5.026], "r²SCAN": [5.464, 5.251, 5.047], "PBEsol": [5.432, 5.229, 5.01], "LDA": [5.386, 5.195, 4.96]}, "what_explains_them_in_r²SCAN+rVV10": {"angles_deg": [89.7, 90.0, 90.0], "volume_per_cation_site_A3": 35.87, "density_g_per_cm3": 5.846, "by_element": {"Ce": {"coordination": 6.6, "bond_A": 2.289, "bader_charge_e": 2.42, "mean_born_charge_e": 5.51, "shift_against_O_pm_per_MV_per_cm": 1.39, "shift_against_O_pm_per_percent_of_strain": -2.26}, "Zr": {"coordination": 6.4, "bond_A": 2.157, "bader_charge_e": 2.69, "mean_born_charge_e": 5.4, "shift_against_O_pm_per_MV_per_cm": 1.17, "shift_against_O_pm_per_percent_of_strain": -1.76}, "O": {"coordination": 3.2, "bond_A": 2.164, "bader_charge_e": -1.34, "mean_born_charge_e": -2.7}}, "mean_stress_in_the_plane_GPa": 10.6, "anions'_mean_polar_shift_A": 0.233, "effective_polar_frequency_per_cm": 267, "ions'_part_of_the_permittivity_33": {"linear": 27.0, "between fields of ±1 MV/cm": 27.1}, "with_the_ions_clamped": {"e33_C_per_m2": 0.58, "C33_GPa": 388}, "ions'_part_of_e33_C_per_m2": {"linear": -3.24, "between strains of ±0.5%": -3.24}}}, "tetragonal (P4₂/nmc)": {"not_found": "It relaxed to a structure nearer to the monoclinic phase. It ended 0.08 Å rms from the pure monoclinic phase, with 0 atoms over 0.7 Å from its sites, and 10% of the way to the tetragonal phase."}, "monoclinic (P2₁/c)": {"orientation": "It has its long axis (when stress-free) in the film's plane and its twofold axis in the film's plane.", "mean_static_permittivity": {"r²SCAN+rVV10": 20.9, "r²SCAN": 21.4, "PBEsol": 21.8, "LDA": 20.5}, "static_permittivity_normal_to_the_film": {"r²SCAN+rVV10": 23.0, "r²SCAN": 23.4, "PBEsol": 24.0, "LDA": 22.7}, "static_permittivity's_principal_values": {"r²SCAN+rVV10": [17.8, 21.9, 23.0], "r²SCAN": [18.3, 22.5, 23.5], "PBEsol": [18.7, 22.7, 24.0], "LDA": [17.6, 21.3, 22.7]}, "mean_optical_permittivity": {"r²SCAN+rVV10": 4.97, "r²SCAN": 4.95, "PBEsol": 5.42, "LDA": 5.41}, "gap_eV": {"r²SCAN+rVV10": 2.47, "r²SCAN": 2.44, "PBEsol": 2.2, "LDA": 2.25, "HSE06": 4.06}, "lattice_constants_A": {"r²SCAN+rVV10": [5.447, 5.24, 5.138], "r²SCAN": [5.464, 5.251, 5.152], "PBEsol": [5.432, 5.229, 5.13], "LDA": [5.386, 5.195, 5.092]}, "what_explains_them_in_r²SCAN+rVV10": {"angles_deg": [90.0, 99.3, 90.0], "volume_per_cation_site_A3": 36.18, "density_g_per_cm3": 5.795, "by_element": {"Ce": {"coordination": 6.6, "bond_A": 2.258, "bader_charge_e": 2.41, "mean_born_charge_e": 5.49, "shift_against_O_pm_per_MV_per_cm": 0.74}, "Zr": {"coordination": 6.6, "bond_A": 2.149, "bader_charge_e": 2.68, "mean_born_charge_e": 5.32, "shift_against_O_pm_per_MV_per_cm": 0.7}, "O": {"coordination": 3.4, "bond_A": 2.157, "bader_charge_e": -1.33, "mean_born_charge_e": -2.66}}, "mean_stress_in_the_plane_GPa": 3.8, "effective_polar_frequency_per_cm": 333, "ions'_part_of_the_permittivity_33": {"linear": 17.9, "between fields of ±1 MV/cm": 18.0}}}}, "changes": {"from": "ZrO2 with Ce on 6.25% of the cation sites, as a (001) film at 0% biaxial strain", "the polar phase's static permittivity normal to the film": {"r²SCAN+rVV10": 3.3, "r²SCAN": 4.4, "PBEsol": 3.5, "LDA": 2.4, "methods_agree_on_the_sign": "yes"}, "the polar phase's e33, in C/m²": {"r²SCAN+rVV10": -0.89, "r²SCAN": -1.1, "PBEsol": -0.93, "LDA": -0.81, "methods_agree_on_the_sign": "yes"}, "the polar phase's d33 with its plane clamped, in pm/V": {"r²SCAN+rVV10": -3.56, "r²SCAN": -4.25, "PBEsol": -3.77, "LDA": -3.48, "methods_agree_on_the_sign": "yes"}}, "r²SCAN+rVV10_structure_of_the_polar_phase": {"cell_A": [[10.895, 0.0, 0.0], [0.0, 10.481, 0.0], [-0.003, 0.052, 10.052]], "fractional_positions": {"Ce": "0.9902 0.9989 0.9960; 0.7594 0.4984 0.7478", "Zr": "0.9858 0.9934 0.4999; 0.0181 0.7540 0.7458; 0.0166 0.7547 0.2487; 0.9882 0.4925 0.0027; 0.9868 0.4940 0.4971; 0.0149 0.2601 0.7496; 0.0134 0.2593 0.2545; 0.7616 0.9934 0.7476; 0.7637 0.9928 0.2523; 0.7366 0.7606 0.0060; 0.7344 0.7582 0.4975; 0.7648 0.4935 0.2478; 0.7326 0.2564 0.9985; 0.7329 0.2522 0.4963; 0.4847 0.9942 0.0015; 0.4839 0.9917 0.4999; 0.5152 0.7585 0.7534; 0.5141 0.7554 0.2495; 0.4850 0.4941 0.0013; 0.4856 0.4907 0.5013; 0.5120 0.2528 0.7496; 0.5133 0.2560 0.2495; 0.2646 0.9914 0.7514; 0.2649 0.9939 0.2512; 0.2379 0.7536 0.9994; 0.2369 0.7553 0.4997; 0.2657 0.4922 0.7495; 0.2659 0.4937 0.2522; 0.2354 0.2596 0.0024; 0.2349 0.2544 0.5009", "O": "0.8540 0.8625 0.8750; 0.8954 0.8628 0.6274; 0.8559 0.8641 0.3791; 0.8863 0.8546 0.1309; 0.9368 0.5981 0.8295; 0.8280 0.6015 0.5665; 0.9338 0.5928 0.3215; 0.8183 0.5933 0.0726; 0.8641 0.3543 0.8805; 0.8950 0.3610 0.6228; 0.8551 0.3619 0.3766; 0.8945 0.3658 0.1304; 0.9236 0.0984 0.8135; 0.8153 0.0915 0.5697; 0.9308 0.0953 0.3248; 0.8144 0.0995 0.0811; 0.6060 0.8944 0.8768; 0.6418 0.8843 0.6264; 0.6054 0.8861 0.3772; 0.6413 0.8907 0.1281; 0.6778 0.6671 0.8334; 0.5761 0.6452 0.5852; 0.6822 0.6554 0.3259; 0.5698 0.6545 0.0791; 0.6014 0.3826 0.8783; 0.6357 0.3783 0.6208; 0.6055 0.3873 0.3735; 0.6433 0.3879 0.1252; 0.6786 0.1545 0.8262; 0.5678 0.1481 0.5784; 0.6777 0.1532 0.3262; 0.5660 0.1556 0.0768; 0.3599 0.8601 0.8765; 0.3935 0.8601 0.6260; 0.3559 0.8618 0.3763; 0.3945 0.8625 0.1269; 0.4330 0.5945 0.8285; 0.3219 0.5945 0.5767; 0.4322 0.5957 0.3293; 0.3221 0.5956 0.0792; 0.3556 0.3614 0.8763; 0.3915 0.3597 0.6263; 0.3565 0.3610 0.3768; 0.3924 0.3620 0.1266; 0.4267 0.0949 0.8280; 0.3182 0.0945 0.5791; 0.4296 0.0951 0.3277; 0.3168 0.0957 0.0783; 0.1154 0.8799 0.8704; 0.1451 0.8871 0.6234; 0.1054 0.8867 0.3755; 0.1482 0.8828 0.1283; 0.1846 0.6509 0.8269; 0.0731 0.6523 0.5766; 0.1819 0.6531 0.3281; 0.0708 0.6555 0.0760; 0.1094 0.3879 0.8772; 0.1438 0.3860 0.6274; 0.1079 0.3875 0.3778; 0.1444 0.3947 0.1273; 0.1738 0.1469 0.8350; 0.0685 0.1544 0.5769; 0.1803 0.1534 0.3291; 0.0712 0.1689 0.0823"}}, "notes_on_the_results": {"doubts": ["The polar phase's softest strain has a modulus of 42 GPa in r²SCAN+rVV10, 22 GPa in r²SCAN, 38 GPa in PBEsol and 58 GPa in LDA, so the constants d that involve it are uncertain."]}, "run_times": ["one phase's search with PET-MAD, and its r²SCAN+rVV10 relaxations in our DFT code, 6 runs (96 atoms): 202 to 366 s each on 4 vCPUs (AMD EPYC).", "one phase's r²SCAN+rVV10 relaxations in our DFT code as a clamped film, with starts and steps from PET-MAD, 3 runs (96 atoms): 154 to 384 s each on 8 vCPUs (AMD EPYC, Intel Xeon).", "r²SCAN+rVV10 relaxations and responses to fields and strains, for 2 phases, in our DFT code (96 atoms): 2,984 s on 16 vCPUs (Intel Xeon).", "the phases relaxed again in r²SCAN, in our DFT code, with steps from PET-MAD (96 atoms): 166 s on 8 vCPUs (AMD EPYC).", "r²SCAN relaxations and responses to fields and strains, for 2 phases, in our DFT code (96 atoms): 1,217 s on 16 vCPUs (AMD EPYC).", "the phases relaxed again in PBEsol, in our DFT code, with steps from PET-MAD (96 atoms): 176 s on 8 vCPUs (Intel Xeon).", "PBEsol relaxations and responses to fields and strains, for 2 phases, in our DFT code (96 atoms): 1,490 s on 16 vCPUs (AMD EPYC 9755).", "the phases relaxed again in LDA, in our DFT code, with steps from PET-MAD (96 atoms): 279 s on 8 vCPUs (Intel Xeon).", "LDA relaxations and responses to fields and strains, for 2 phases, in our DFT code (96 atoms): 1,682 s on 16 vCPUs (Intel Xeon).", "HSE06 single points in our DFT code, with a search for lower electronic states (96 atoms): 1,801 s on 16 vCPUs (Intel Xeon)."]}